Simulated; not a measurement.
{"formula": "Sr3LaMn2Ti2O12", "space_group": "R-3m", "property": "band gap and magnetic moments under pressure", "method": {"name": "r²SCAN+U (U = 1.7 eV on Mn and 1.4 eV on Ti), from cells of slightly less and more volume with the shape and atoms relaxed, at 0 K", "program": "dft", "known_error": "In our tests of r²SCAN on nine mostly stiff crystals without moments, the gap's dE/d ln V was on average 1.0 eV from the measured one and its dE/dP 7 meV per GPa, though a soft crystal's error per GPa can be many times that, and those tests say nothing of a magnet's slopes."}, "notes": ["The remaining notes are on the crystal's structure and ground state.", "In our tests on oxides, the gap in r²SCAN with a U missed measured ones by 0.5 eV on average, and was about as often too wide as too narrow.", "r²SCAN+U can choose the wrong magnetic order, or give one to a crystal that really has none."], "caution": "Some of these results are doubtful; see the notes after them.", "values": {"gap_slope_with_pressure_meV_per_GPa": null, "gap_slope_with_log_volume_eV": null, "least_direct_gap_slope_with_log_volume_eV": null, "log_moment_slope_with_log_volume": 0.41, "hydrostatic_bulk_modulus_GPa": 183}, "structure": {"cell": {"a": 5.497, "c": 26.894}, "sites": [["Sr", "3a", 0, 0, 0], ["Sr", "6c", 0, 0, 0.2489], ["La", "3b", 0, 0, 0.5], ["Mn", "6c", 0, 0, 0.1254], ["Ti", "6c", 0, 0, 0.3753], ["O", "9d", 0.5, 0, 0.5], ["O", "9e", 0.5, 0, 0], ["O", "18h", 0.1646, 0.8354, 0.5817]], "relaxed_in": "r²SCAN+U (U = 1.7 eV on Mn and 1.4 eV on Ti)", "starting_structure": "a calculated one from the Alexandria database"}, "ground_state": {"method": "r²SCAN+U", "program": "dft", "energy_above_hull_meV_per_atom": 16, "band_gap_eV": 1.27, "magnetic_order": "antiferromagnetic"}, "notes_on_the_results": {"notes": ["With 2% less and more volume (steps of 0.02 in ln V), and the shape and atoms relaxed, in the same magnetic order, the pressure changes by +3.82 and −3.48 GPa, which is a bulk modulus of 183 GPa. Each 1% of volume changes a by 0.34% and c by 0.32%.", "The r²SCAN+U gap changes by −35 meV when squeezed and by +23 meV when stretched. Those make no single slope. The squeezed side alone gives a dE/d ln V of 1.76 eV and the stretched side 1.14, and neither counts as a result.", "The least direct gap changes by −37 meV when squeezed and by +16 meV when stretched. Those make no single slope. The squeezed side alone gives a dE/d ln V of 1.87 eV and the stretched side 0.78, and neither counts as a result.", "The integral of the spin density's size, which is 0.38 μB per atom, changes by −0.79% when squeezed and by +0.83% when stretched, so d ln m/d ln V is 0.41.", "The remaining notes are on the crystal's structure and ground state.", "Another structure of this formula, one from the Materials Project in space group P1, lies 5 meV per atom below the crystal.", "In its magnetic order, a distortion strains the crystal by up to 1.5% and shifts atoms by up to 0.10 Å, which is averaged out in the structure that is given."]}, "run_times": {"this_property": ["r²SCAN+U relaxation in a fixed cell, 7 runs (40 atoms, 105 k-points, spin-polarised): from 52 s (2 steps) to 1.8 min (6 steps) on 16 vCPUs (AMD EPYC), summing to 9.6 min.", "r²SCAN+U single point with band energies, 3 runs (40 atoms, 105 k-points, bands at 37 k-points, spin-polarised): 40 to 79 s each on 16 vCPUs (AMD EPYC), summing to 2.8 min.", "Together these used 3.3 vCPU-hours."]}}